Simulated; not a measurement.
{"formula": "NiHfTe", "space_group": "Cmcm", "property": "electric field gradients and quadrupole couplings", "method": {"name": "r²SCAN+rVV10", "program": "our DFT code", "known_error": "In our tests on 74 crystals, 83 quadrupole couplings of various elements lay typically 10% from the measured ones, and within 25% four times in five, though small ones can be far off."}, "notes": ["The gradients are for atoms at rest. Vzz is the tensor's principal value of largest size. A coupling is the size of eQVzz/h, for the isotope's tabulated quadrupole moment Q (Stone, IAEA, INDC(NDS)-0833, 2021).", "Spin–orbit coupling is left out, which can move the gradients at and beside Hf and Te. In our tests it moved some heavy elements' by next to nothing, and Bi's in Bi₂Se₃ by over half.", "The gradient at Ni is less sure than the known error says. In our repeats of gradients over 0.3 × 10²¹ V/m² that passed our other checks, our DFT code's and VASP's sizes differed by over a quarter at 17 of 48 sites of Ni and 12 of 44 of Ir, against 4% of all others."], "caution": "Some of these results are doubtful; see the notes after them.", "values": {"sites": {"Ni": {"Vzz_1e21_V_per_m2": 9.93, "asymmetry": 0.5, "isotope": "61Ni", "quadrupole_coupling_size_MHz": 38.9, "highest_NQR_line_MHz": 20.2}, "Hf": {"Vzz_1e21_V_per_m2": 12.8, "asymmetry": 0.9, "Vzz_axis": "along b", "isotope": "177Hf", "quadrupole_coupling_size_MHz": 1047, "highest_NQR_line_MHz": 205}, "Te": {"Vzz_1e21_V_per_m2": 16.1, "asymmetry": 0.66}}}, "structure": {"cell": {"a": 3.351, "b": 19.064, "c": 3.963}, "sites": [["Ni", "4c", 0, 0.0345, 0.25], ["Hf", "4c", 0, 0.4268, 0.25], ["Te", "4c", 0, 0.166, 0.25]], "relaxed_in": "r²SCAN+rVV10", "starting_structure": "a calculated one from the Alexandria database"}, "ground_state": {"method": "r²SCAN+rVV10", "program": "our DFT code", "energy_above_hull_meV_per_atom": 108, "magnetic_order": "none"}, "notes_on_the_results": {"notes": ["At Ni and Te, a coarser mesh of k-points may change the gradient by up to a quarter, or by 0.04 × 10²¹ V/m² where it is small.", "Where the asymmetry is near 1, Vzz's sign and axis say little."]}, "run_times": {"this_property": ["Our DFT code, r²SCAN+rVV10 single point with electric field gradients, 2 runs (6 atoms): 15 s (1,440 k-points) and 44 s (3,250 k-points) on 16 vCPUs."]}}